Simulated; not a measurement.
{"formula": "C26H34N2O4", "space_group": "P1", "property": "orbital make-up of the electronic states", "method": {"name": "r²SCAN+rVV10, with Löwdin's projections of the states", "program": "our DFT code", "known_error": "In our tests on 61 crystals, our DFT code and VASP agreed within 0.05 eV on a centre and 1 point on a share nine times in ten, but another choice of orbitals often changes a share by 10 to 60% of itself, and typically moves a centre by 0.1 eV, or by 0.3 for an early metal's d and 0.7 for a metal's p."}, "notes": ["Our DFT code projects the states on free atoms' orbitals, made orthogonal by Löwdin's method, and our own script averages over energy, so counts and shares are approximate.", "A shell's centre is the mean energy of the middle 80% of its filled states, over all its element's atoms, and its marks are the means around their 10% and 90% points. Its count includes its share of the bonds, so a formally empty shell has one too.", "Energies are from the valence-band top, and states are counted down to −12 eV. A shell may have gaps between its marks, so its centre is a mean and needn't be a level. Weight in a distant band can pull a mark far out, and the centre too.", "The shares of the highest filled and the lowest empty state are means over any states that are degenerate with them. Those within 0.3 eV can differ, since a flatter band nearby can outweigh that state.", "The rest of the states lies in shells that aren't named, such as most elements' outer s, or in no orbital, as between the atoms.", "The remaining notes are on the crystal's structure and ground state.", "In a crystal of molecules, the gap in r²SCAN+rVV10 was typically 35 to 45% narrower than by G₀W₀ in our tests."], "caution": "Some of these results are doubtful; see the notes after them.", "structure": {"cell": {"a": 6.178, "b": 8.013, "c": 11.73, "alpha": 98.43, "beta": 94.82, "gamma": 96.66}, "sites": [["C", "1a", 0, 0, 0], ["C", "1a", -0.0009, 0.5571, 0.0017], ["C", "1a", 0.0786, 0.0418, 0.1164], ["C", "1a", 0.0977, 0.2776, 0.7997], ["C", "1a", 0.1145, 0.6983, 0.5633], ["C", "1a", 0.1543, 0.4689, 0.811], ["C", "1a", 0.1841, 0.7747, 0.6871], ["C", "1a", 0.192, 0.5383, 0.3836], ["C", "1a", 0.2051, 0.5579, 0.939], ["C", "1a", 0.2564, 0.6098, 0.4986], ["C", "1a", 0.3882, 0.4865, 0.0047], ["C", "1a", 0.4112, 0.0338, 0.4248], ["C", "1a", 0.4966, 0.6112, 0.1103], ["C", "1a", 0.4882, 0.0772, 0.5539], ["C", "1a", 0.6625, 0.1078, 0.0421], ["C", "1a", 0.6687, 0.2295, 0.5823], ["C", "1a", 0.6979, 0.9808, 0.8381], ["C", "1a", 0.7155, 0.2943, 0.7154], ["C", "1a", 0.7412, 0.1497, 0.1588], ["C", "1a", 0.7707, 0.4856, 0.7311], ["C", "1a", 0.7907, 0.0321, 0.9621], ["C", "1a", 0.8431, 0.6427, 0.3972], ["C", "1a", 0.8786, 0.199, 0.5277], ["C", "1a", 0.9073, 0.714, 0.512], ["C", "1a", 0.9494, 0.1166, 0.196], ["C", "1a", 0.9855, 0.5545, 0.3329], ["H", "1a", 0.0365, 0.6277, 0.0893], ["H", "1a", 0.0995, 0.9428, 0.9373], ["H", "1a", 0.1892, 0.9128, 0.7027], ["H", "1a", 0.2404, 0.0148, 0.1457], ["H", "1a", 0.2657, 0.69, 0.9325], ["H", "1a", 0.3021, 0.4683, 0.3337], ["H", "1a", 0.3035, 0.4881, 0.7677], ["H", "1a", 0.2665, 0.9382, 0.4087], ["H", "1a", 0.3446, 0.7412, 0.7145], ["H", "1a", 0.3213, 0.367, 0.031], ["H", "1a", 0.3681, 0.1475, 0.391], ["H", "1a", 0.3494, 0.1083, 0.6015], ["H", "1a", 0.379, 0.6465, 0.1713], ["H", "1a", 0.4161, 0.5961, 0.5396], ["H", "1a", 0.5123, 0.454, 0.9469], ["H", "1a", 0.5009, 0.1341, 0.0118], ["H", "1a", 0.5374, 0.9839, 0.3746], ["H", "1a", 0.5746, 0.7283, 0.0854], ["H", "1a", 0.5447, 0.9663, 0.5856], ["H", "1a", 0.5396, 0.027, 0.824], ["H", "1a", 0.5645, 0.2697, 0.7562], ["H", "1a", 0.6234, 0.555, 0.1564], ["H", "1a", 0.6024, 0.3347, 0.5469], ["H", "1a", 0.6407, 0.2091, 0.2205], ["H", "1a", 0.6782, 0.8429, 0.812], ["H", "1a", 0.6822, 0.6564, 0.3578], ["H", "1a", 0.7969, 0.7808, 0.5635], ["H", "1a", 0.8455, 0.1748, 0.4337], ["H", "1a", 0.8741, 0.6189, 0.9587], ["H", "1a", 0.9447, 0.0887, 0.5548], ["H", "1a", 0.9355, 0.4971, 0.2437], ["H", "1a", 0.9294, 0.427, 0.0078], ["H", "1a", 1.0038, 0.31, 0.5497], ["H", "1a", 1.0123, 0.1494, 0.2865], ["O", "1a", 0.0271, 0.7241, 0.7647], ["O", "1a", 0.2423, 0.19, 0.8197], ["O", "1a", 0.625, 0.5735, 0.7137], ["O", "1a", 0.8416, 0.0366, 0.7559], ["N", "1a", 0.8841, 0.2137, 0.7725], ["N", "1a", 0.9848, 0.5475, 0.7523]], "relaxed_in": "r²SCAN+rVV10", "starting_structure": "a measured one from the Crystallography Open Database"}, "values": {"filled_shells": {"C 2p": {"electrons_per_atom": 2.9, "centre_eV": -4.19, "lower_mark_eV": -8.6, "upper_mark_eV": -0.9}, "H 1s": {"electrons_per_atom": 0.7, "centre_eV": -4.6, "lower_mark_eV": -9.4, "upper_mark_eV": -1.9}, "O 2p": {"electrons_per_atom": 4.4, "centre_eV": -3.18, "lower_mark_eV": -7.6, "upper_mark_eV": -0.2}, "N 2p": {"electrons_per_atom": 3.1, "centre_eV": -5.06, "lower_mark_eV": -10.4, "upper_mark_eV": -0.1}}, "shares_within_0.3_eV_of_the_valence_band_top_percent": {"C 2p": 42, "O 2p": 33, "N 2p": 19, "H 1s": 3, "the rest": 3}, "shares_within_0.3_eV_of_the_conduction_band_bottom_percent": {"C 2p": 86, "H 1s": 3, "O 2p": 2, "N 2p": 1, "the rest": 8}, "shares_of_the_highest_filled_state_percent": {"O 2p": 37, "C 2p": 35, "N 2p": 22, "H 1s": 3, "the rest": 2}, "shares_of_the_lowest_empty_state_percent": {"C 2p": 82, "H 1s": 4, "O 2p": 4, "N 2p": 2, "the rest": 9}}, "ground_state": {"method": "r²SCAN+rVV10", "program": "our DFT code", "energy_above_hull_meV_per_atom": 193, "magnetic_order": "none"}, "notes_on_the_results": {"notes": ["What a shell has below the lowest energy that is counted, as in the 2s bands of N, O and F, is left out, so its count can be short. That limit may run through a band here, so the marks and centres of N 2p may depend on it."]}, "run_times": {"this_property": ["Our DFT code, r²SCAN+rVV10 single point with density of states (66 atoms, 48 k-points, 315-point k-mesh for the density of states): 10 min on 16 vCPUs (Intel Xeon)."]}}